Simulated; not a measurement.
{"formula": "BiOBr", "space_group": "P4/nmm", "property": "an insulator's band gap by Slater's half-occupation idea, a semilocal stand-in for GW", "method": {"name": "the DFT-1/2 method, starting from the crystal as relaxed in r²SCAN+rVV10", "program": "VASP 6.6.1; Quantum ESPRESSO 7.5 for the free atoms' tabulated potentials", "run_in": "PBEsol-1/2", "in_general": "Ferreira, Marques and Teles's method (2008) adds to PBEsol the change in an atom's potential on losing half an electron, cut off to give the widest gap. It is self-consistent, without spin–orbit coupling. Against Tran and Blaha's measured gaps (2017), ours average 0.3 eV too wide for 32 semiconductors (at worst 1.0), and too narrow for five wide-gap oxides (0.5), seven wide-gap halides (1.0), and copper(I) oxide and halides (0.9). Quantum ESPRESSO's atomic code gives that change in the potential, and VASP the levels. Our own scripts trim the change, add it to the PAW data, choose the shells and radii, and find the band edges.", "caveats": ["Its base functional and its rule for d shells were kept here partly because the alternatives overshot measured gaps further, and this crystal may have been among those compared."]}, "structure": {"origin_choice": 2, "cell": {"a": 3.919, "c": 8.161}, "sites": [["Bi", "2c", 0.25, 0.25, 0.1525], ["O", "2a", 0.75, 0.25, 0], ["Br", "2c", 0.25, 0.25, 0.6576]], "relaxed_in": "r²SCAN+rVV10", "starting_structure": "a measured one from the Crystallography Open Database"}, "values": {"band_gap_in_PBEsol-1/2_in_eV": 3.98, "excess_of_the_least_direct_gap_over_the_band_gap_in_PBEsol-1/2_in_eV": 0.33}, "notes_on_the_results": {"notes": ["Band gap in PBEsol-1/2, by VASP, on the structure that r²SCAN+rVV10 gave: 3.98 eV, indirect, from a point near k = (0.38, 0, 0.5) to Z. The least direct gap is 4.30 eV, at Z. Here k is in the reciprocal axes of the conventional cell.", "In plain PBEsol, the valence top's projection on the atoms' orbitals is 48% Br p, 27% O p and 22% Bi s. Bi 6s came to hold a quarter of it once another shell had been corrected. Half an electron was taken from each of Br 4p, O 2p and Bi 6s.", "The radii were scanned on a coarser k-mesh, where plain PBEsol gives a gap of 2.08 eV. With Br 4p's potential cut off at 1.74, 2.04 and 2.39 Å, the gap is 3.90, 3.98 and 3.81 eV, against 2.58 without it, so 1.98 Å was taken, at the peak of a curve through those. With O 2p's potential cut off at 1.16, 1.36 and 1.59 Å, the gap is 3.88, 3.98 and 3.87 eV, against 3.03 without it, so 1.35 Å was taken, at the peak of a curve through those. With Bi 6s's potential cut off at 0.84, 0.99 and 1.15 Å, the gap is 3.95, 3.98 and 3.94 eV, against 3.79 without it, so 0.97 Å was taken, at the peak of a curve through those.", "With the correction, the projection is 39% Br p, 31% O p and 28% Bi s at the valence top, and 76% Bi p and 13% O s at the conduction bottom. Spin–orbit coupling, which is left out, would lower a bottom of Bi p and narrow the gap.", "Band gap in r²SCAN+rVV10 itself, by our DFT code in the ground state: 2.51 eV, indirect, from a point near k = (0.4, 0, 0.5) to Z."]}, "run_times": {"this_calculation": ["VASP, PBEsol-1/2 ground state and band-edge search, with the coarser runs that choose the correction (6 atoms, 64 k-points): 4.0 min on 16 vCPUs (AMD EPYC)."]}}